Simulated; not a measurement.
{"series": "Permittivity and gap: a (111) superlattice of perovskite CaTiO₃ and CaHfO₃, stress-free", "what_changes": "the number of planes of each", "about": "These values are gathered from the members' own records, and the series may have further members that aren't given here. A pair of members is compared in the methods that have both. The methods disagree on it if two put it in opposite orders, each by more than any stated margin, and it's otherwise too close to tell if one is within that margin. Signs are counted likewise. A percentage is null where the mean size is within the margin. Agreement between methods doesn't show that they're right.", "quantities": [{"quantity": "1000 over the mean static permittivity", "methods_and_checks": [{"for": ["CaTiO₃ alone"], "about": "DFT in VASP at 0 K, in small ordered cells, from structures that the learned potential PET-MAD proposed. Each functional has its own relaxations. A ferroelectric cell's permittivity is that of one frozen domain. So a dopant or strain that makes it more polar can lower it here, and yet raise it at room temperature, by bringing the Curie point nearer. No such permittivity has a check against measurements. Of the checks against measurements that bear on such cells, r²SCAN+rVV10 passed 2 and missed 2, as the members' records say. Undoped CaTiO₃'s permittivity in r²SCAN+rVV10 is about 290 to 590 along its axes, against a measured 170 at room temperature (quoted by Železný and others)."}, {"for": ["3 and 1", "1 and 1", "2 and 2"], "about": "DFT in VASP at 0 K, in small ordered cells, from structures that the learned potential PET-MAD proposed. Each functional has its own relaxations. A ferroelectric cell's permittivity is that of one frozen domain. So a dopant or strain that makes it more polar can lower it here, and yet raise it at room temperature, by bringing the Curie point nearer. No such permittivity has a check against measurements. Of the checks against measurements that bear on such cells, r²SCAN+rVV10 passed 2 and missed 2, as the members' records say. None was of a superlattice. Undoped CaTiO₃'s permittivity in r²SCAN+rVV10 is about 290 to 590 along its axes, against a measured 170 at room temperature (quoted by Železný and others)."}], "members": [{"member": "CaTiO₃ alone", "note": "In PBEsol a direction is too flat to resolve, so the value may be as low as 0. Its own record lists a doubt.", "r²SCAN+rVV10": 2.0, "PBEsol": 0.2, "LDA": 5.2}, {"member": "3 and 1", "r²SCAN+rVV10": 9.0, "PBEsol": 7.3, "LDA": 11.6}, {"member": "1 and 1", "r²SCAN+rVV10": 22.4, "PBEsol": 19.8, "LDA": 23.0}, {"member": "2 and 2", "r²SCAN+rVV10": 15.4, "PBEsol": 13.1, "LDA": 17.4}], "agreement": {"margin": 0.4, "all methods": {"on_each_member's_sign": {"agree": 3, "disagree": 0, "too_close_to_tell": 1}, "on_each_pair's_order": {"agree": 6, "disagree": 0}}, "PBEsol against r²SCAN+rVV10": {"on_each_member's_sign": {"agree": 3, "disagree": 0, "too_close_to_tell": 1}, "on_each_pair's_order": {"agree": 6, "disagree": 0}, "mean_difference": -2.1, "mean_absolute_difference_as_percent_of_the_mean_size": 17.2, "mean_absolute_difference_in_changes_between_members_as_percent_of_their_mean_size": 4.7}, "LDA against r²SCAN+rVV10": {"on_each_member's_sign": {"agree": 4, "disagree": 0}, "on_each_pair's_order": {"agree": 6, "disagree": 0}, "mean_difference": 2.1, "mean_absolute_difference_as_percent_of_the_mean_size": 17.2, "mean_absolute_difference_in_changes_between_members_as_percent_of_their_mean_size": 12.4}}}, {"quantity": "the gap, in eV", "methods_and_checks": [{"for": ["CaTiO₃ alone"], "about": "DFT in VASP at 0 K, in small ordered cells, from structures that the learned potential PET-MAD proposed. Each functional has its own relaxations, but for the hybrids and any G₀W₀, which are on the r²SCAN+rVV10 structures. Of the checks against measurements that bear on such cells, HSE06 passed 1 and missed none, as the members' records say."}, {"for": ["3 and 1", "1 and 1", "2 and 2"], "about": "DFT in VASP at 0 K, in small ordered cells, from structures that the learned potential PET-MAD proposed. Each functional has its own relaxations, but for the hybrids and any G₀W₀, which are on the r²SCAN+rVV10 structures. Of the checks against measurements that bear on such cells, HSE06 passed 1 and missed none, as the members' records say. None was of a superlattice."}], "members": [{"member": "CaTiO₃ alone", "note": "Its own record lists a doubt.", "r²SCAN+rVV10": 2.84, "PBEsol": 2.43, "LDA": 2.42, "HSE06": 3.97, "dielectric-dependent hybrid": 3.86}, {"member": "3 and 1", "r²SCAN+rVV10": 3.09, "PBEsol": 2.67, "LDA": 2.67, "HSE06": 4.25, "dielectric-dependent hybrid": 4.27}, {"member": "1 and 1", "r²SCAN+rVV10": 3.49, "PBEsol": 3.04, "LDA": 3.04, "HSE06": 4.68, "dielectric-dependent hybrid": 4.87}, {"member": "2 and 2", "r²SCAN+rVV10": 3.31, "PBEsol": 2.91, "LDA": 2.91, "HSE06": 4.51, "dielectric-dependent hybrid": 4.68}], "agreement": {"margin": 0.02, "all methods": {"on_each_member's_sign": {"agree": 4, "disagree": 0}, "on_each_pair's_order": {"agree": 6, "disagree": 0}}, "PBEsol against r²SCAN+rVV10": {"on_each_member's_sign": {"agree": 4, "disagree": 0}, "on_each_pair's_order": {"agree": 6, "disagree": 0}, "mean_difference": -0.42, "mean_absolute_difference_as_percent_of_the_mean_size": 13.2, "mean_absolute_difference_in_changes_between_members_as_percent_of_their_mean_size": 7.4}, "LDA against r²SCAN+rVV10": {"on_each_member's_sign": {"agree": 4, "disagree": 0}, "on_each_pair's_order": {"agree": 6, "disagree": 0}, "mean_difference": -0.422, "mean_absolute_difference_as_percent_of_the_mean_size": 13.3, "mean_absolute_difference_in_changes_between_members_as_percent_of_their_mean_size": 6.9}, "HSE06 against r²SCAN+rVV10": {"on_each_member's_sign": {"agree": 4, "disagree": 0}, "on_each_pair's_order": {"agree": 6, "disagree": 0}, "mean_difference": 1.17, "mean_absolute_difference_as_percent_of_the_mean_size": 36.8, "mean_absolute_difference_in_changes_between_members_as_percent_of_their_mean_size": 11.1}, "dielectric-dependent hybrid against r²SCAN+rVV10": {"on_each_member's_sign": {"agree": 4, "disagree": 0}, "on_each_pair's_order": {"agree": 6, "disagree": 0}, "mean_difference": 1.24, "mean_absolute_difference_as_percent_of_the_mean_size": 38.9, "mean_absolute_difference_in_changes_between_members_as_percent_of_their_mean_size": 58.5}}}, {"quantity": "1000 over the static permittivity normal to the layers", "methods_and_checks": ["DFT in VASP at 0 K, in small ordered cells, from structures that the learned potential PET-MAD proposed. Each functional has its own relaxations. A ferroelectric cell's permittivity is that of one frozen domain. So a dopant or strain that makes it more polar can lower it here, and yet raise it at room temperature, by bringing the Curie point nearer. No such permittivity has a check against measurements. Of the checks against measurements that bear on such cells, r²SCAN+rVV10 passed 2 and missed 2, as the members' records say. None was of a superlattice. Undoped CaTiO₃'s permittivity in r²SCAN+rVV10 is about 290 to 590 along its axes, against a measured 170 at room temperature (quoted by Železný and others)."], "members": [{"member": "3 and 1", "r²SCAN+rVV10": 11.2, "PBEsol": 9.3, "LDA": 13.0}, {"member": "1 and 1", "r²SCAN+rVV10": 22.3, "PBEsol": 19.5, "LDA": 22.7}, {"member": "2 and 2", "r²SCAN+rVV10": 19.1, "PBEsol": 16.5, "LDA": 19.7}], "agreement": {"margin": 0.4, "all methods": {"on_each_member's_sign": {"agree": 3, "disagree": 0}, "on_each_pair's_order": {"agree": 3, "disagree": 0}}, "PBEsol against r²SCAN+rVV10": {"on_each_member's_sign": {"agree": 3, "disagree": 0}, "on_each_pair's_order": {"agree": 3, "disagree": 0}, "mean_difference": -2.43, "mean_absolute_difference_as_percent_of_the_mean_size": 13.9, "mean_absolute_difference_in_changes_between_members_as_percent_of_their_mean_size": 8.1}, "LDA against r²SCAN+rVV10": {"on_each_member's_sign": {"agree": 3, "disagree": 0}, "on_each_pair's_order": {"agree": 3, "disagree": 0}, "mean_difference": 0.933, "mean_absolute_difference_as_percent_of_the_mean_size": 5.3, "mean_absolute_difference_in_changes_between_members_as_percent_of_their_mean_size": 12.6}}}, {"quantity": "the permittivity between fields of ±1 MV/cm normal to the layers", "methods_and_checks": ["DFT in VASP at 0 K, in small ordered cells, from structures that the learned potential PET-MAD proposed. Each functional has its own relaxations. Of the checks against measurements that bear on such cells, r²SCAN+rVV10 passed none and missed 1, as the members' records say. None was of a superlattice."], "members": [{"member": "3 and 1", "r²SCAN+rVV10": 86.5, "PBEsol": 103.0, "LDA": 75.3}, {"member": "1 and 1", "r²SCAN+rVV10": 44.6, "PBEsol": 50.8, "LDA": 43.8}, {"member": "2 and 2", "r²SCAN+rVV10": 52.2, "PBEsol": 60.1, "LDA": 50.3}], "agreement": {"margin": 2.3, "all methods": {"on_each_member's_sign": {"agree": 3, "disagree": 0}, "on_each_pair's_order": {"agree": 3, "disagree": 0}}, "PBEsol against r²SCAN+rVV10": {"on_each_member's_sign": {"agree": 3, "disagree": 0}, "on_each_pair's_order": {"agree": 3, "disagree": 0}, "mean_difference": 10.2, "mean_absolute_difference_as_percent_of_the_mean_size": 16.7, "mean_absolute_difference_in_changes_between_members_as_percent_of_their_mean_size": 24.6}, "LDA against r²SCAN+rVV10": {"on_each_member's_sign": {"agree": 3, "disagree": 0}, "on_each_pair's_order": {"agree": 3, "disagree": 0}, "mean_difference": -4.63, "mean_absolute_difference_as_percent_of_the_mean_size": 7.6, "mean_absolute_difference_in_changes_between_members_as_percent_of_their_mean_size": 24.8}}}]}